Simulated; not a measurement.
{"formula": "MgMoN2", "space_group": "P6_3/mmc", "property": "point defect", "of": {"defect": "C on N's site"}, "method": {"name": "r²SCAN supercell at one k-point, searched from several starting structures in PBEsol, corrected for its size, and set against HSE06's band edges", "program": "VASP 6.6.1, with our DFT code for the band edges and the permittivity, and pydefect 0.10.1 for the correction", "known_error": "Twenty-four acceptors' levels were 0.26 eV from measured ones on average, and mostly too deep; formation energies were 0.5 eV off for Schottky and Frenkel pairs, nearly all in halides, and a like calculation of neutral oxygen vacancies was 0.8 eV off."}, "notes": ["Charges from +1 to −1 were calculated, in a supercell of 96 atoms whose images lie 10.1 Å apart. There, at one mean-value k-point, away from Γ, VASP relaxed six defect structures with PBEsol, and then, with r²SCAN, the best at each charge that the defect held. A relaxation stops, often at its first step in the second functional, once it is predicted to gain under 4 meV more in the first or 8 meV in the second, and that gain is counted. One that runs out of steps may have up to 50 meV left. The size correction (after Kumagai and Oba) uses a static permittivity of 11.0 to 17.3 by axis.", "Only the nearest neighbours are listed, so longer bonds may be left out."], "values": {"host_band_gap_eV": 1.24, "stable_charges": [0, -1], "transition_levels": [{"charges": "0/-1", "above_valence_band_eV": 0.03, "below_conduction_band_eV": 1.22, "kind": "shallow acceptor"}], "formation_energy_with_fermi_level_at_valence_band_top_eV": {"0": 0.81, "-1": 0.83}, "formation_energy_with_fermi_level_in_mid_gap_eV": 0.21, "growth_for_these_energies": {"favours_the_defect": "most", "chemical_potentials_from_elements_at_0_K_eV": {"C": 0.0, "N": -1.81}, "in_equilibrium_with": ["elemental C", "solid MoC from the Materials Project", "solid Mg₃N₂ from the Materials Project"]}}, "structure": {"cell": {"a": 2.909, "c": 10.527}, "sites": [["Mg", "2a", 0, 0, 0], ["Mo", "2c", "1/3", "2/3", 0.25], ["N", "4f", "1/3", "2/3", 0.6275]], "relaxed_in": "r²SCAN", "starting_structure": "a measured one from the Crystallography Open Database"}, "ground_state": {"method": "r²SCAN", "program": "our DFT code", "energy_above_hull_meV_per_atom": 0, "magnetic_order": "none"}, "notes_on_the_results": {"notes": ["Aligned by the mean electrostatic potential, HSE06's valence-band top lies 0.35 eV below r²SCAN's, and its conduction-band bottom 0.05 eV above r²SCAN's, whose gap is 0.84 eV with the supercell's settings. Unless it is said below, a deep level stays put while those edges move, so its depth changes by that edge's shift.", "The level (0/−1) is shallow: no deeper state of its hole was found by a search that began in PBEsol, and a hydrogen-like model with a calculated band mass of 0.43 free-electron masses binds it by roughly 0.026 eV.", "At a charge of −1, it has 3 Mo at 2.11 Å, 3 Mg at 2.15 Å and 1 N at 2.58 Å, where N had 3 Mo at 2.12 Å, 3 Mg at 2.15 Å and 1 N at 2.58 Å.", "N₂ is taken as no richer than at 1000 K and 1 bar, and all else is at 0 K. With the Fermi level less than 0.41 eV below the conduction-band bottom its energy is below zero, so it would form until it had pushed the Fermi level back.", "The remaining notes are on the crystal's structure and ground state.", "At its size, the gap in r²SCAN is typically 20 to 40% too narrow, by our tests, and can be under half the real one."]}, "run_times": {"this_property": ["Our DFT code, r²SCAN single point (8 atoms, 192 k-points): 4 s on 4 vCPUs (AMD EPYC).", "Our DFT code, HSE06 single point with band energies (8 atoms, 243 k-points, bands at 1 k-point): 13 s on 16 vCPUs (AMD EPYC).", "Our DFT code, HSE06 single point (8 atoms, 243 k-points): 11 s on 16 vCPUs (AMD EPYC).", "Our DFT code, r²SCAN single point with band energies (8 atoms, 300 k-points, bands at 4 k-points): 5 s on 4 vCPUs (AMD EPYC).", "Our DFT code, r²SCAN DFPT Γ-point phonons, permittivity and Born charges with their ground state (8 atoms, 243 k-points, 243-point k-mesh for the density and further k-points of its own for the field's response): 12 s on 16 vCPUs (AMD EPYC).", "pydefect, finite-size charge corrections, 5 runs: 2 to 3 s each on 4 vCPUs, summing to 12 s.", "Its runs, timed or not, include those on the perfect crystal, and any on an element, but not those behind its hull of competing phases."]}}